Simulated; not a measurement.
{"formula": "Pd6Au3Te", "space_group": "P2_1/m", "property": "Mössbauer parameters", "of": {"nucleus": "197Au"}, "method": {"name": "r²SCAN", "program": "dft", "known_error": "Those of linear gold(I) were 11 to 38% too small, and those of square-planar gold(III) up to 1.9 mm/s off, most of all where the measured one is near zero."}, "notes": ["Spin–orbit coupling is left out, which can move the gradients at and beside Au and Te. In our tests it moved some heavy elements' by next to nothing, and Bi's in Bi₂Se₃ by over half.", "Where the asymmetry is near 1, the signs and Vzz's axis say little."], "caution": "Some of these results are doubtful; see the notes after them.", "structure": {"cell": {"a": 8.848, "b": 4.081, "c": 9.16, "beta": 93.87}, "sites": [["Pd", "2e", 0.0442, 0.25, 0.4011], ["Pd", "2e", 0.2546, 0.25, 0.0012], ["Pd", "2e", 0.3374, 0.25, 0.3104], ["Pd", "2e", 0.4531, 0.25, 0.5955], ["Pd", "2e", 0.636, 0.25, 0.1915], ["Pd", "2e", 0.864, 0.25, 0.7959], ["Au", "2e", 0.1577, 0.25, 0.6999], ["Au", "2e", 0.7517, 0.25, 0.4975], ["Au", "2e", 0.9455, 0.25, 0.1], ["Te", "2e", 0.5809, 0.25, 0.8609]], "relaxed_in": "r²SCAN", "starting_structure": "a calculated one from the Alexandria database"}, "values": {"sites": {"Au1": {"isomer_shift_mm_per_s": null, "quadrupole_splitting_mm_per_s": 0.24, "Vzz_1e21_V_per_m2": 1.95, "asymmetry": 0.97, "Vzz_axis": "at 28° to its shortest bond (to Pd)"}, "Au2": {"isomer_shift_mm_per_s": null, "quadrupole_splitting_mm_per_s": 0.27, "Vzz_1e21_V_per_m2": 2.4, "asymmetry": 0.54, "Vzz_axis": "at 63° to its shortest bond (to Pd)"}, "Au3": {"isomer_shift_mm_per_s": null, "quadrupole_splitting_mm_per_s": 0.23, "Vzz_1e21_V_per_m2": 2.14, "asymmetry": 0, "Vzz_axis": "at 50° to its shortest bond (to Pd)"}}}, "ground_state": {"method": "r²SCAN", "program": "dft", "energy_above_hull_meV_per_atom": 3, "magnetic_order": "none"}, "notes_on_the_results": {"notes": ["The parameters are for atoms at rest. Velocities are for the γ ray of 77.3 keV. The splitting has the sign of eQVzz, for the ground level's tabulated quadrupole moment Q of +547 mb (Stone, IAEA, INDC(NDS)-0833, 2021). A site's number counts its element's sites in the structure's order.", "At Au1 the isomer shift comes out as +0.39 mm/s.", "At Au1, a coarser mesh of k-points changes the quadrupole splitting by 0.02 mm/s.", "At Au2 the isomer shift comes out as +0.62 mm/s.", "At Au2, a coarser mesh of k-points changes the quadrupole splitting by 0.02 mm/s.", "At Au3 the isomer shift comes out as +0.21 mm/s.", "By Löwdin's projections in the DFT code, Au1's d orbitals hold 9.74 electrons, and dxy + dx²−y² − (dxz + dyz)/2 − dz² is 0.00, with z along the axis of Vzz; Au2's d orbitals hold 9.73 electrons, and dxy + dx²−y² − (dxz + dyz)/2 − dz² is −0.01, with z along the axis of Vzz; Au3's d orbitals hold 9.75 electrons, and dxy + dx²−y² − (dxz + dyz)/2 − dz² is 0.00, with z along the axis of Vzz. These counts move charge from anions to cations, so they compare only between sites with like neighbours, and to about 0.03 electron. A positive imbalance makes Vzz more positive, but uneven p orbitals, which aren't counted, often outweigh it.", "The isomer shift is against a source in Pt, from the density at the nucleus by a straight line that is fitted to the measured shifts of 12 sites. It misses those by nearly a fifth of their range, so the shift isn't given as a value."]}, "run_times": {"this_property": ["r²SCAN single point with electric field gradients (20 atoms, 576 k-points): 2.1 min on 16 vCPUs (Intel Xeon).", "r²SCAN single point with electric field gradients on a coarser k-mesh as a check (20 atoms, 256 k-points): 44 s on 16 vCPUs (Intel Xeon).", "r²SCAN single point (20 atoms, 256 k-points): 83 s on 16 vCPUs (Intel Xeon).", "Together these used 68 vCPU-minutes."]}}